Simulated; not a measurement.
{"formula": "NdPt3B", "space_group": "P4mm", "property": "orbital make-up of the electronic states", "method": {"name": "r²SCAN, with Löwdin's projections of the states", "program": "our DFT code", "known_error": "In our tests on 61 crystals, our DFT code and VASP agreed within 0.05 eV on a centre and 1 point on a share nine times in ten, but another choice of orbitals often changes a share by 10 to 60% of itself, and typically moves a centre by 0.1 eV, or by 0.3 for an early metal's d and 0.7 for a metal's p."}, "notes": ["Our DFT code projects the states on free atoms' orbitals, made orthogonal by Löwdin's method, and our own script averages over energy, so counts and shares are approximate.", "A shell's centre is the mean energy of the middle 80% of its filled states, over all its element's atoms, and its marks are the means around their 10% and 90% points. Its count includes its share of the bonds, so a formally empty shell has one too.", "Energies are from the Fermi level, and states are counted down to −12 eV, or −17 for Nd 5d and B 2p. A shell may have gaps between its marks, so its centre is a mean and needn't be a level. Weight in a distant band can pull a mark far out, and the centre too.", "Densities of states are of both spins, and are converged to about 5%, except beside narrow peaks and in dips. Those at the Fermi level are averaged over about 0.1 eV, so beside a steep edge they take in its tail.", "The rest of the states lies in shells that aren't named, such as most elements' outer s, or in no orbital, as between the atoms. Most metals' empty p shells aren't projected on, so their neighbours' counts and shares take in part of that weight.", "The d shell of Nd is wide enough to take in part of the neighbours' states, so its weight in the filled states and at the Fermi level can be too high.", "These states are calculated without spin–orbit coupling, which would split Pt 5d.", "The remaining notes are on the crystal's structure and ground state.", "Nd is calculated as trivalent, with its 4f electrons held in the core, so their moment and levels are left out. Its PAW file is pslibrary's, regenerated with an added f projector that was set by agreement with VASP.", "The ground state's values with spin–orbit coupling are our DFT code's without it, plus the changes that VASP finds in r²SCAN, since our DFT code can't add it with our PAW files that hold 4f electrons in the core."], "values": {"filled_shells": {"Nd 5d": {"electrons_per_atom": 2.1, "centre_eV": -3.81, "lower_mark_eV": -6.8, "upper_mark_eV": -1.1}, "Pt 5d": {"electrons_per_atom": 8.9, "centre_eV": -3.83, "lower_mark_eV": -6.0, "upper_mark_eV": -1.9}, "B 2p": {"electrons_per_atom": 2.5, "centre_eV": -4.69, "lower_mark_eV": -7.0, "upper_mark_eV": -1.2}}, "states_at_the_fermi_level_per_eV_per_atom": 0.12, "mean_states_per_eV_per_atom_in_ranges_from_the_fermi_level": {"−1.5 to 0 eV": 0.32, "−0.3 to 0 eV": 0.12, "0 to 0.3 eV": 0.15, "0 to 1.5 eV": 0.48}, "shares_at_the_fermi_level_percent": {"Nd 5d": 30, "Pt 5d": 26, "B 2p": 15, "the rest": 29}, "states_at_the_fermi_level_per_eV_per_atom_of_its_element": {"Nd 5d": 0.18, "Pt 5d": 0.053, "B 2p": 0.088}}, "structure": {"cell": {"a": 4.02, "c": 5.079}, "sites": [["Nd", "1a", 0, 0, 0], ["Pt", "1b", 0.5, 0.5, 0.1162], ["Pt", "2c", 0.5, 0, 0.5168], ["B", "1b", 0.5, 0.5, 0.704]], "relaxed_in": "r²SCAN", "starting_structure": "a measured one from the Crystallography Open Database"}, "ground_state": {"method": "r²SCAN", "program": "our DFT code", "energy_above_hull_meV_per_atom": 0, "magnetic_order_without_4f_moments": "none"}, "notes_on_the_results": {"notes": ["Within 1.5 eV of the Fermi level the density of states, per eV and atom and averaged over about 0.1 eV, is highest (0.83) at +1.30 eV. Within 1.5 eV of the Fermi level it is lowest (0.11) at −0.10 eV."]}, "run_times": {"this_property": ["Our DFT code, r²SCAN single point with density of states (5 atoms, 567 k-points, 3,328-point k-mesh for the density of states): 35 s on 4 vCPUs (AMD EPYC)."]}}